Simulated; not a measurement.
{"formula": "C22H24N2O8", "space_group": "P-1", "property": "orbital make-up of the electronic states", "method": {"name": "r²SCAN+rVV10, with Löwdin's projections of the states", "program": "our DFT code", "known_error": "In our tests on 61 crystals, our DFT code and VASP agreed within 0.05 eV on a centre and 1 point on a share nine times in ten, but another choice of orbitals often changes a share by 10 to 60% of itself, and typically moves a centre by 0.1 eV, or by 0.3 for an early metal's d and 0.7 for a metal's p."}, "notes": ["Our DFT code projects the states on free atoms' orbitals, made orthogonal by Löwdin's method, and our own script averages over energy, so counts and shares are approximate.", "A shell's centre is the mean energy of the middle 80% of its filled states, over all its element's atoms, and its marks are the means around their 10% and 90% points. Its count includes its share of the bonds, so a formally empty shell has one too.", "What a shell has below the lowest energy that is counted, as in the 2s bands of N, O and F, is left out, so its count can be short.", "Energies are from the valence-band top, and states are counted down to −12 eV. A shell may have gaps between its marks, so its centre is a mean and needn't be a level. Weight in a distant band can pull a mark far out, and the centre too.", "The shares of the highest filled and the lowest empty state are means over any states that are degenerate with them. Those within 0.3 eV can differ, since a flatter band nearby can outweigh that state.", "The rest of the states lies in shells that aren't named, such as most elements' outer s, or in no orbital, as between the atoms.", "The remaining notes are on the crystal's structure and ground state.", "In a crystal of molecules, the gap in r²SCAN+rVV10 was typically 35 to 45% narrower than by G₀W₀ in our tests."], "structure": {"cell": {"a": 5.563, "b": 9.214, "c": 10.993, "alpha": 117.03, "beta": 95.55, "gamma": 86.04}, "sites": [["C", "2i", 0.0051, 0.1456, 0.3899], ["C", "2i", 0.1336, 0.6402, 0.8349], ["C", "2i", 0.1485, 0.7786, 0.9568], ["C", "2i", 0.2013, 0.8695, 0.5383], ["C", "2i", 0.2015, 0.7472, 0.388], ["C", "2i", 0.296, 0.6086, 0.7332], ["C", "2i", 0.3267, 0.894, 0.9824], ["C", "2i", 0.4098, 0.7788, 0.3244], ["C", "2i", 0.4414, 0.6572, 0.1794], ["C", "2i", 0.4732, 0.7153, 0.755], ["C", "2i", 0.4916, 0.8617, 0.8791], ["H", "2i", -0.0027, 0.5529, 0.817], ["H", "2i", 0.0259, 0.8023, 0.0351], ["H", "2i", 0.0301, 0.7532, 0.3324], ["H", "2i", 0.1316, 0.0547, 0.2103], ["H", "2i", 0.1948, 0.995, 0.5518], ["H", "2i", 0.2196, 0.6238, 0.3789], ["H", "2i", 0.2775, 0.4975, 0.6376], ["H", "2i", 0.3456, 0.4099, 0.9649], ["H", "2i", 0.3697, 0.8591, 0.5944], ["H", "2i", 0.3904, 0.8992, 0.3268], ["H", "2i", 0.3996, 0.3063, 0.3207], ["H", "2i", 0.4191, 0.2203, 0.6169], ["O", "2i", 0.0094, 0.9565, 0.7422], ["O", "2i", 0.1707, 0.2392, 0.4472], ["O", "2i", 0.3007, 0.5462, 0.1128], ["O", "2i", 0.3652, 0.32, 0.8688], ["N", "2i", 0.3397, 0.0312, 0.1008]], "relaxed_in": "r²SCAN+rVV10", "starting_structure": "a measured one from the Crystallography Open Database"}, "values": {"filled_shells": {"C 2p": {"electrons_per_atom": 2.6, "centre_eV": -4.91, "lower_mark_eV": -8.9, "upper_mark_eV": -1.5}, "H 1s": {"electrons_per_atom": 0.6, "centre_eV": -5.46, "lower_mark_eV": -9.7, "upper_mark_eV": -2.7}, "O 2p": {"electrons_per_atom": 4.7, "centre_eV": -4.03, "lower_mark_eV": -8.4, "upper_mark_eV": -1.1}, "N 2p": {"electrons_per_atom": 3.5, "centre_eV": -4.28, "lower_mark_eV": -9.6, "upper_mark_eV": -0.7}}, "shares_within_0.3_eV_of_the_valence_band_top_percent": {"C 2p": 81, "N 2p": 17, "O 2p": 1, "the rest": 1}, "shares_within_0.3_eV_of_the_conduction_band_bottom_percent": {"C 2p": 59, "N 2p": 38, "O 2p": 1, "the rest": 2}, "shares_of_the_highest_filled_state_percent": {"C 2p": 77, "N 2p": 20, "O 2p": 2, "the rest": 1}, "shares_of_the_lowest_empty_state_percent": {"C 2p": 62, "N 2p": 35, "O 2p": 1, "the rest": 2}}, "ground_state": {"method": "r²SCAN+rVV10", "program": "our DFT code", "energy_above_hull_meV_per_atom": 156, "magnetic_order": "none"}, "notes_on_the_results": {"notes": ["The remaining notes are on the crystal's structure and ground state.", "Its volume ends 9% smaller and its cell's b ends 8% shorter than in the measured structure from which it began. The calculation leaves out thermal and zero-point expansion."]}, "run_times": {"this_property": ["Our DFT code, r²SCAN+rVV10 single point with density of states (56 atoms, 45 k-points, 420-point k-mesh for the density of states): 2.7 min on 16 vCPUs (Intel Xeon)."]}}